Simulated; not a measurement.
{"conductor": "RuAl (CsCl type)", "boundary": "Σ5 (210)[001] symmetric tilt boundary", "disorientation_deg": 36.9, "guest": "O as an interstitial", "series": ["The resistance that guests add to the Σ5 (210)[001] symmetric tilt boundary of RuAl (CsCl type)", "The resistance that O adds to conductors' grain boundaries"], "method": "Landauer transmission at zero bias between two semi-infinite perfect crystals, from plane-wave PAW DFT in our DFT code, in r²SCAN, PBEsol and LAK (the meta-GGA of Lebeda, Aschebrock and Kümmel), all on one structure. The junction's potential comes from a slab of 159 atoms, with about 15 Å or more of each crystal, k-points that span 38 Å or more, a Gaussian smearing of 0.1 eV and no search for lower electronic states. Each crystal's potential comes from a bulk run of its own. The plane waves fade out smoothly around 540 eV in r²SCAN, 510 eV in PBEsol and 570 eV in LAK. The conductance per area, G, is averaged over the electrons' energies at 300 K, with the atoms at rest, and is summed over 600 inequivalent k-points in r²SCAN, which the program refined. With G₁ and G₂ the perfect crystals' ballistic conductances, the specific resistance is 1/G − (1/G₁ + 1/G₂)/2, a formula that takes the arriving electrons' directions to be randomised. 1 fΩ m² is 10⁻¹⁵ Ω m². Those sizes and methods are of the cell with 2.51 guests per nm². The clean boundary has the same cutoffs, in its own repeat.", "structure_found_by": "The clean boundary is flat, ordered and at 0 K. 1,671 trials on interatomic potentials, ranked by the learned potential PET-MAD, proposed its forms, at the crystal's own composition. r²SCAN relaxed the best in a periodic bicrystal, whose boundaries are about 12 Å apart, and this is the lowest that ended soundly, or the simplest that ties with it. It was then set between two perfect crystals at r²SCAN's lattice, which were held at the offset of that bicrystal's grains, and r²SCAN relaxed the 24 Å between them again, in a slab with about 7 Å or more of each. At 0.84 guests per nm², a learned potential proposed the guest's sites, r²SCAN relaxed 6 of them, and the lowest sound one was taken. Each denser cell starts from that site in a smaller repeat, with no new search, so it needn't be the lowest form at its coverage, and whether it would form wasn't calculated. Every cell was relaxed as a bicrystal with guests at one of its two boundaries, whose grains could part and slide, and then between perfect crystals as the clean one was. The guests are an ordered array, and not a random one. The dilute guest had no moment over 0.1 μB, so no cell has spin.", "tests": "On 15 ordered grain boundaries in 11 conductors, 25 Å of each crystal in the slab changed the resistance by at most 0.5%. Relaxing a region about 10 Å thicker around each of those boundaries changed its resistance by at most 2%. As a second code, SIESTA with TBtrans repeated 200 of our smaller ordered boundaries in PBEsol, on the same structures and by the same formula. Of those, 95 had a guest, and 183 were drawn at random. It gave no result on 2 more. Our DFT code's whole resistance differed from SIESTA's by a median 1.3%, and by at most 20%. In seven null tests, in which the guest was the host's own atom in a shaken supercell, the resistance came within 1.5% of the clean boundary's, and our margin for a real change is twice that. Without the refined run, what the guests add in the main method moved by a median 0.2% of the clean boundary's resistance, and by at most 3%, in 51 cells of 19 cases. A null test at copper's coherent twin was then 3.6% off, so without that run the margin is 7% at a boundary that reflects under a tenth.", "lab_check": "We found no usable measurement of what a known amount of an impurity adds to a boundary's resistance. On elemental metals' clean boundaries this method missed its lab check, as in earlier studies, since real polycrystals resisted up to several times as much.", "the_dilute_site": {"about": "In r²SCAN, PBEsol and RPBE, on r²SCAN's structures, scaled to each method's lattice, at a fixed length and at 0 K. A negative energy favours the boundary over the guest's lowest such site in the bulk. In 20 tests, twice the area moved such an energy by about 0.04 eV on average (3 to 6% of the mean size), and by 0.2 eV at most. The lab check above isn't of these energies.", "sort": "an added atom", "distance_from_the_boundary's_plane_A": 0.79, "segregation_energy_eV": {"r²SCAN": -0.73, "PBEsol": -0.86, "RPBE": -0.88}}, "by_coverage": [{"guests_per_nm2": 0.84, "guests'_spacing_along_their_rows_and_between_those_A": [8.9, 13.3], "doubts": ["Some of these results are doubtful; see the notes after them."], "results": {"r²SCAN": {"specific_resistance_fOhm_m2": 1.79, "conductance_per_fOhm_m2": 0.3937, "perfect_crystal's_ballistic_conductance_per_fOhm_m2": 1.34, "percent_of_channels_reflected": 70.5, "program's_estimate_of_the_k_sum's_error_in_the_conductance_percent": 0.9}, "PBEsol": {"specific_resistance_fOhm_m2": 1.67, "conductance_per_fOhm_m2": 0.4133, "perfect_crystal's_ballistic_conductance_per_fOhm_m2": 1.34, "percent_of_channels_reflected": 69.1, "program's_estimate_of_the_k_sum's_error_in_the_conductance_percent": 0.9}, "LAK": {"specific_resistance_fOhm_m2": 1.94, "conductance_per_fOhm_m2": 0.3711, "perfect_crystal's_ballistic_conductance_per_fOhm_m2": 1.33, "percent_of_channels_reflected": 72.1, "program's_estimate_of_the_k_sum's_error_in_the_conductance_percent": 0.9}}, "clean_boundary's_specific_resistance_fOhm_m2": {"r²SCAN": 1.81, "PBEsol": 1.7, "LAK": 1.95}, "added_resistance_fOhm_m2": {"r²SCAN": -0.02, "PBEsol": -0.03, "LAK": -0.01}, "added_as_percent_of_the_clean": {"r²SCAN": -1, "PBEsol": -2, "LAK": 0}, "agreement": "The change is within our margin of 3% in every method.", "in_r²SCAN": {"guest's_neighbours_within_1.25_times_its_shortest_bonds_A": {"Al": [1.77, 1.8, 1.94], "Ru": [2.2, 2.2]}, "widening_over_the_clean_boundary_A": 0.06, "grains'_slide_from_the_start_A": 0.03, "largest_change_in_a_distance_under_3.5_A_from_the_start_A": 0.03, "guest's_Bader_charge_e": "left out, as the program doubted its basins"}, "notes_on_the_results": {"doubts": ["In r²SCAN and PBEsol and LAK this cell or the clean one lacks the second, refined self-consistent run, so their difference is less sure.", "In the transmission's longer slab r²SCAN leaves a force of 0.16 eV/Å on a relaxed atom."]}}, {"guests_per_nm2": 2.51, "guests'_spacing_along_their_rows_and_between_those_A": [3.0, 13.4], "doubts": ["Some of these results are doubtful; see the notes after them."], "results": {"r²SCAN": {"specific_resistance_fOhm_m2": 2.08, "conductance_per_fOhm_m2": 0.3542, "perfect_crystal's_ballistic_conductance_per_fOhm_m2": 1.34, "percent_of_channels_reflected": 73.5, "program's_estimate_of_the_k_sum's_error_in_the_conductance_percent": 0.8}, "PBEsol": {"specific_resistance_fOhm_m2": 1.88, "conductance_per_fOhm_m2": 0.3806, "perfect_crystal's_ballistic_conductance_per_fOhm_m2": 1.34, "percent_of_channels_reflected": 71.6, "program's_estimate_of_the_k_sum's_error_in_the_conductance_percent": 0.8}, "LAK": {"specific_resistance_fOhm_m2": 2.29, "conductance_per_fOhm_m2": 0.3286, "perfect_crystal's_ballistic_conductance_per_fOhm_m2": 1.33, "percent_of_channels_reflected": 75.3, "program's_estimate_of_the_k_sum's_error_in_the_conductance_percent": 0.8}}, "clean_boundary's_specific_resistance_fOhm_m2": {"r²SCAN": 1.81, "PBEsol": 1.7, "LAK": 1.95}, "added_resistance_fOhm_m2": {"r²SCAN": 0.27, "PBEsol": 0.18, "LAK": 0.34}, "added_as_percent_of_the_clean": {"r²SCAN": 15, "PBEsol": 11, "LAK": 18}, "agreement": "All 3 methods with a value have it raise the resistance, by 11% to 18%.", "in_r²SCAN": {"guest's_neighbours_within_1.25_times_its_shortest_bonds_A": {"Al": [1.8, 1.81, 2.19], "Ru": [2.12, 2.12]}, "widening_over_the_clean_boundary_A": 0.18, "grains'_slide_from_the_start_A": 0.14, "largest_change_in_a_distance_under_3.5_A_from_the_start_A": 0.32, "guest's_Bader_charge_e": -1.58}, "notes_on_the_results": {"doubts": ["In r²SCAN and PBEsol and LAK this cell or the clean one lacks the second, refined self-consistent run, so their difference is less sure.", "In the transmission's longer slab r²SCAN leaves a force of 0.16 eV/Å on a relaxed atom."]}}], "the_boundary": {"about": "In r²SCAN, for the clean boundary in the periodic bicrystal. A bond joins unlike atoms within 3.23 Å. An atom is disturbed if its neighbours lie, as a root mean square, over a tenth of the shortest bond from their places in either grain.", "lattice_constants_A": [2.983, 2.983, 2.983], "energy_J_m2": 1.198, "excess_volume_A3_per_A2": 0.22, "repeat's_area_A2": 39.8, "the_boundary's_plane_is": "no mirror or glide plane", "disturbed_atoms_per_nm2": 40.2, "net_bonds_missing_per_nm2": 15.1, "shortest_distances_A": {"bicrystal": {"Al–Al": 2.62, "Al–Ru": 2.42, "Ru–Ru": 2.56}, "bulk": {"Al–Al": 2.98, "Al–Ru": 2.58, "Ru–Ru": 2.98}}}, "structure_at_2.51_guests_per_nm2": {"guest's_place_among_the_atoms_between_counted_from_0": 38, "repeat_in_the_plane_A": [[2.983, 0.0, 0.0], [0.0, 13.3405, 0.0]], "lower_crystal": {"fills_the_heights_below_A": -0.25, "vectors_A": [[2.983, 0.0, 0.0], [0.0, 6.6703, 0.0], [0.0, -2.6681, 1.3341]], "atoms_A": [["Ru", 0.001, 11.823, 3.419], ["Al", 1.492, 11.156, 5.42]]}, "atoms_between_A": [["Al", 1.492, 8.488, 0.08], ["Al", 1.492, 1.819, 0.076], ["Ru", 0.001, 3.818, 0.747], ["Ru", 0.001, 10.489, 0.746], ["Al", 1.492, 5.821, 1.42], ["Al", 1.492, 12.486, 1.425], ["Ru", 0.001, 1.154, 2.071], ["Ru", 0.001, 7.827, 2.082], ["Al", 1.492, 3.157, 2.752], ["Al", 1.492, 9.831, 2.741], ["Ru", 0.001, 11.822, 3.439], ["Ru", 0.001, 5.158, 3.422], ["Al", 1.492, 0.5, 4.064], ["Al", 1.492, 7.167, 4.074], ["Ru", 0.001, 9.178, 4.745], ["Ru", 0.001, 2.497, 4.753], ["Al", 1.492, 11.139, 5.483], ["Al", 1.492, 4.49, 5.432], ["Ru", 0.001, 13.17, 6.048], ["Ru", 0.001, 6.512, 6.069], ["Al", 1.492, 8.495, 6.721], ["Al", 1.492, 1.832, 6.755], ["Ru", 0.001, 3.823, 7.447], ["Ru", 0.001, 10.409, 7.515], ["Al", 1.492, 12.541, 7.976], ["Al", 1.492, 5.83, 8.001], ["Ru", 0.001, 1.169, 8.768], ["Ru", 0.001, 7.797, 8.818], ["Al", 1.492, 3.129, 9.466], ["Al", 1.492, 9.672, 9.715], ["Ru", 0.001, 11.788, 9.906], ["Ru", 0.001, 5.248, 9.997], ["Al", 1.492, 0.545, 10.665], ["Ru", 1.492, 7.205, 10.851], ["Ru", 0.001, 2.612, 11.621], ["Al", 1.492, 11.362, 11.832], ["Al", 1.492, 4.643, 11.898], ["Ru", 0.001, 9.451, 12.216], ["O", 1.492, 12.974, 12.652], ["Al", 1.492, 1.345, 13.216], ["Al", 1.492, 7.632, 13.28], ["Ru", 0.001, 5.576, 13.664], ["Ru", 0.001, 12.239, 13.974], ["Al", 1.492, 10.15, 14.384], ["Al", 1.492, 3.721, 14.584], ["Ru", 0.001, 1.699, 15.121], ["Ru", 0.001, 8.274, 15.158], ["Al", 1.492, 6.29, 15.787], ["Al", 1.492, 13.076, 15.92], ["Ru", 0.001, 10.998, 16.402], ["Ru", 0.001, 4.357, 16.507], ["Al", 1.492, 9.018, 17.154], ["Al", 1.492, 2.362, 17.168], ["Ru", 0.001, 7.014, 17.805], ["Ru", 0.001, 0.365, 17.854], ["Al", 1.492, 5.023, 18.5], ["Al", 1.492, 11.671, 18.441], ["Ru", 0.001, 9.691, 19.148], ["Ru", 0.001, 3.022, 19.165], ["Al", 1.492, 7.681, 19.81], ["Al", 1.492, 1.015, 19.843], ["Ru", 0.001, 12.337, 20.471], ["Ru", 0.001, 5.682, 20.498], ["Al", 1.492, 10.344, 21.16], ["Al", 1.492, 3.676, 21.167], ["Ru", 0.001, 1.67, 21.833], ["Ru", 0.001, 8.34, 21.821], ["Al", 1.492, 13.0, 22.478], ["Al", 1.492, 6.34, 22.492], ["Ru", 0.001, 4.336, 23.17], ["Ru", 0.001, 11.005, 23.168]], "upper_crystal": {"fills_the_heights_above_A": 23.488, "vectors_A": [[-2.983, 0.0, 0.0], [0.0, -6.6703, 0.0], [0.0, 2.6681, 1.3341]], "atoms_A": [["Ru", 2.984, 1.675, 15.151], ["Al", 1.492, 2.342, 17.152]]}}, "run_times": ["r²SCAN relaxation between two leads, in our DFT code (110 atoms): 31 s on one H200.", "r²SCAN relaxation of a bicrystal and its third vector, in our DFT code, 2 runs (204 to 205 atoms): 136 to 428 s each on 32 vCPUs (Intel Xeon).", "r²SCAN relaxation between two leads, in our DFT code, 2 runs (111 to 331 atoms): 255 to 2,567 s each on 32 vCPUs (AMD EPYC 9755, Intel Xeon).", "r²SCAN transmission in our DFT code (475 atoms): 864 s on one H100.", "PBEsol transmission in our DFT code (475 atoms): 644 s on one H100.", "LAK transmission in our DFT code (475 atoms): 2,175 s on one H100.", "r²SCAN transmission in our DFT code, 2 runs (158 to 159 atoms): 817 to 2,065 s each on 32 vCPUs (AMD EPYC, Intel Xeon).", "PBEsol transmission in our DFT code, 2 runs (158 to 159 atoms): 1,471 to 2,177 s each on 32 vCPUs (AMD EPYC, Intel Xeon).", "LAK transmission in our DFT code, 2 runs (158 to 159 atoms): 971 to 2,201 s each on 32 vCPUs (AMD EPYC, AMD EPYC 9755).", "r²SCAN relaxation of a bicrystal and its third vector, in our DFT code, 2 runs (68 to 69 atoms): 90 to 358 s each on 16 vCPUs (AMD EPYC 9755, Intel Xeon 6975P-C)."]}